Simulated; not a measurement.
{"conductor": "Rh (fcc)", "boundary": "Σ3 (112)[1-10] symmetric tilt boundary", "disorientation_deg": 60.0, "guest": "Sn", "series": ["The resistance that guests add to the Σ3 (112)[1-10] symmetric tilt boundary of Rh (fcc)", "The resistance that Sn adds to conductors' grain boundaries"], "method": "Landauer transmission at zero bias between two semi-infinite perfect crystals, from plane-wave PAW DFT in our DFT code, in r²SCAN, PBEsol and LAK (the meta-GGA of Lebeda, Aschebrock and Kümmel), all on one structure. The junction's potential comes from a slab of 62 atoms, with about 15 Å or more of each crystal, k-points that span 38 Å or more, a Gaussian smearing of 0.1 eV and no search for lower electronic states. Each crystal's potential comes from a bulk run of its own. The plane waves fade out smoothly around 450 eV in r²SCAN, 360 eV in PBEsol and 570 eV in LAK. The conductance per area, G, is averaged over the electrons' energies at 300 K, with the atoms at rest, and is summed over 909 inequivalent k-points in r²SCAN, which the program refined. With G₁ and G₂ the perfect crystals' ballistic conductances, the specific resistance is 1/G − (1/G₁ + 1/G₂)/2, a formula that takes the arriving electrons' directions to be randomised. 1 fΩ m² is 10⁻¹⁵ Ω m². Those sizes and methods are of the cell with 5.65 guests per nm². The clean boundary has the same cutoffs, in its own repeat.", "structure_found_by": "The clean boundary is flat, ordered and at 0 K. 2,551 trials on interatomic potentials, ranked by the learned potential PET-MAD, proposed its forms. r²SCAN relaxed the best in a periodic bicrystal, whose boundaries are about 13 Å apart, and this is the lowest that ended soundly, or the simplest that ties with it. It was then set between two perfect crystals at r²SCAN's lattice, which were held at the offset of that bicrystal's grains, and r²SCAN relaxed the 19 Å between them again, in a slab with about 7 Å or more of each. At 1.41 guests per nm², a learned potential proposed the guest's sites, r²SCAN relaxed 5 of them, and the lowest sound one was taken. Each denser cell starts from that site in a smaller repeat, with no new search, so it needn't be the lowest form at its coverage, and whether it would form wasn't calculated. Every cell was relaxed as a bicrystal with guests at one of its two boundaries, whose grains could part and slide, and then between perfect crystals as the clean one was. The guests are an ordered array, and not a random one. The dilute guest had no moment over 0.1 μB, so no cell has spin.", "tests": "On 15 ordered grain boundaries in 11 conductors, 25 Å of each crystal in the slab changed the resistance by at most 0.5%. Relaxing a region about 10 Å thicker around each of those boundaries changed its resistance by at most 2%. As a second code, SIESTA with TBtrans repeated 200 of our smaller ordered boundaries in PBEsol, on the same structures and by the same formula. Of those, 95 had a guest, and 183 were drawn at random. It gave no result on 2 more. Our DFT code's whole resistance differed from SIESTA's by a median 1.3%, and by at most 20%. In seven null tests, in which the guest was the host's own atom in a shaken supercell, the resistance came within 1.5% of the clean boundary's, and our margin for a real change is twice that. Without the refined run, what the guests add in the main method moved by a median 0.2% of the clean boundary's resistance, and by at most 3%, in 51 cells of 19 cases. A null test at copper's coherent twin was then 3.6% off, so without that run the margin is 7% at a boundary that reflects under a tenth.", "lab_check": "We found no usable measurement of what a known amount of an impurity adds to a boundary's resistance. On elemental metals' clean boundaries this method missed its lab check, as in earlier studies, since real polycrystals resisted up to several times as much.", "the_dilute_site": {"about": "In r²SCAN, PBEsol and RPBE, on r²SCAN's structures, scaled to each method's lattice, at a fixed length and at 0 K. A negative energy favours the boundary over the guest's lowest site in the bulk. In 20 tests, twice the area moved such an energy by about 0.04 eV on average (3 to 6% of the mean size), and by 0.2 eV at most. The lab check above isn't of these energies.", "sort": "in place of Rh", "distance_from_the_boundary's_plane_A": 1.82, "segregation_energy_eV": {"r²SCAN": -0.31, "PBEsol": -0.38, "RPBE": -0.31}}, "by_coverage": [{"guests_per_nm2": 1.41, "guests'_spacing_along_their_rows_and_between_those_A": [8.5, 8.3], "doubts": ["Some of these results are doubtful; see the notes after them."], "results": {"r²SCAN": {"specific_resistance_fOhm_m2": 0.407, "conductance_per_fOhm_m2": 1.192, "perfect_crystal's_ballistic_conductance_per_fOhm_m2": 2.31, "percent_of_channels_reflected": 48.5, "program's_estimate_of_the_k_sum's_error_in_the_conductance_percent": 0.8}, "PBEsol": {"specific_resistance_fOhm_m2": 0.422, "conductance_per_fOhm_m2": 1.166, "perfect_crystal's_ballistic_conductance_per_fOhm_m2": 2.29, "percent_of_channels_reflected": 49.2, "program's_estimate_of_the_k_sum's_error_in_the_conductance_percent": 0.8}, "LAK": {"specific_resistance_fOhm_m2": 0.39, "conductance_per_fOhm_m2": 1.221, "perfect_crystal's_ballistic_conductance_per_fOhm_m2": 2.33, "percent_of_channels_reflected": 47.7, "program's_estimate_of_the_k_sum's_error_in_the_conductance_percent": 0.7}}, "clean_boundary's_specific_resistance_fOhm_m2": {"r²SCAN": 0.368, "PBEsol": 0.385, "LAK": 0.347}, "added_resistance_fOhm_m2": {"r²SCAN": 0.039, "PBEsol": 0.037, "LAK": 0.043}, "added_as_percent_of_the_clean": {"r²SCAN": 11, "PBEsol": 10, "LAK": 12}, "agreement": "All 3 methods with a value have it raise the resistance, by 10% to 12%.", "in_r²SCAN": {"guest's_neighbours_within_1.25_times_its_shortest_bonds_A": {"Rh": [2.65, 2.73, 2.73, 2.74, 2.74, 2.74, 2.74, 2.75, 2.91, 2.91, 2.94]}, "widening_over_the_clean_boundary_A": 0.06, "grains'_slide_from_the_start_A": 0.08, "largest_change_in_a_distance_under_3.5_A_from_the_start_A": 0.04, "guest's_Bader_charge_e": 0.86}, "notes_on_the_results": {"doubts": ["In r²SCAN and PBEsol and LAK this cell or the clean one lacks the second, refined self-consistent run, so their difference is less sure."]}}, {"guests_per_nm2": 2.83, "guests'_spacing_along_their_rows_and_between_those_A": [5.4, 6.6], "doubts": ["Some of these results are doubtful; see the notes after them."], "results": {"r²SCAN": {"specific_resistance_fOhm_m2": 0.494, "conductance_per_fOhm_m2": 1.08, "perfect_crystal's_ballistic_conductance_per_fOhm_m2": 2.31, "percent_of_channels_reflected": 53.3, "program's_estimate_of_the_k_sum's_error_in_the_conductance_percent": 0.8}, "PBEsol": {"specific_resistance_fOhm_m2": 0.501, "conductance_per_fOhm_m2": 1.068, "perfect_crystal's_ballistic_conductance_per_fOhm_m2": 2.3, "percent_of_channels_reflected": 53.5, "program's_estimate_of_the_k_sum's_error_in_the_conductance_percent": 0.8}, "LAK": {"specific_resistance_fOhm_m2": 0.482, "conductance_per_fOhm_m2": 1.098, "perfect_crystal's_ballistic_conductance_per_fOhm_m2": 2.33, "percent_of_channels_reflected": 52.9, "program's_estimate_of_the_k_sum's_error_in_the_conductance_percent": 0.8}}, "clean_boundary's_specific_resistance_fOhm_m2": {"r²SCAN": 0.368, "PBEsol": 0.385, "LAK": 0.347}, "added_resistance_fOhm_m2": {"r²SCAN": 0.126, "PBEsol": 0.116, "LAK": 0.135}, "added_as_percent_of_the_clean": {"r²SCAN": 34, "PBEsol": 30, "LAK": 39}, "agreement": "All 3 methods with a value have it raise the resistance, by 30% to 39%.", "in_r²SCAN": {"guest's_neighbours_within_1.25_times_its_shortest_bonds_A": {"Rh": [2.63, 2.7, 2.7, 2.72, 2.72, 2.74, 2.74, 2.79, 2.96, 2.96, 2.96]}, "widening_over_the_clean_boundary_A": 0.12, "grains'_slide_from_the_start_A": 0.23, "largest_change_in_a_distance_under_3.5_A_from_the_start_A": 0.33, "guest's_Bader_charge_e": 0.89}, "notes_on_the_results": {"doubts": ["In r²SCAN and PBEsol and LAK this cell or the clean one lacks the second, refined self-consistent run, so their difference is less sure."]}}, {"guests_per_nm2": 5.65, "guests'_spacing_along_their_rows_and_between_those_A": [2.7, 6.6], "doubts": ["Some of these results are doubtful; see the notes after them."], "results": {"r²SCAN": {"specific_resistance_fOhm_m2": 0.673, "conductance_per_fOhm_m2": 0.9048, "perfect_crystal's_ballistic_conductance_per_fOhm_m2": 2.32, "percent_of_channels_reflected": 60.9, "program's_estimate_of_the_k_sum's_error_in_the_conductance_percent": 0.8}, "PBEsol": {"specific_resistance_fOhm_m2": 0.681, "conductance_per_fOhm_m2": 0.8959, "perfect_crystal's_ballistic_conductance_per_fOhm_m2": 2.3, "percent_of_channels_reflected": 61.0, "program's_estimate_of_the_k_sum's_error_in_the_conductance_percent": 0.8}, "LAK": {"specific_resistance_fOhm_m2": 0.665, "conductance_per_fOhm_m2": 0.9148, "perfect_crystal's_ballistic_conductance_per_fOhm_m2": 2.33, "percent_of_channels_reflected": 60.8, "program's_estimate_of_the_k_sum's_error_in_the_conductance_percent": 0.8}}, "clean_boundary's_specific_resistance_fOhm_m2": {"r²SCAN": 0.368, "PBEsol": 0.385, "LAK": 0.347}, "added_resistance_fOhm_m2": {"r²SCAN": 0.306, "PBEsol": 0.296, "LAK": 0.317}, "added_as_percent_of_the_clean": {"r²SCAN": 83, "PBEsol": 77, "LAK": 91}, "agreement": "All 3 methods with a value have it raise the resistance, by 77% to 91%.", "in_r²SCAN": {"guest's_neighbours_within_1.25_times_its_shortest_bonds_A": {"Rh": [2.68, 2.68, 2.68, 2.72, 2.72, 2.92, 2.92, 2.94, 2.96], "Sn": [2.69, 2.69]}, "widening_over_the_clean_boundary_A": 0.21, "grains'_slide_from_the_start_A": 0.32, "largest_change_in_a_distance_under_3.5_A_from_the_start_A": 0.2, "guest's_Bader_charge_e": 0.7}, "notes_on_the_results": {"doubts": ["In r²SCAN and PBEsol and LAK this cell or the clean one lacks the second, refined self-consistent run, so their difference is less sure."]}}], "the_boundary": {"about": "In r²SCAN, for the clean boundary in the periodic bicrystal. A bond joins atoms within 3.24 Å. An atom is disturbed if its neighbours lie, as a root mean square, over a tenth of the shortest bond from their places in either grain.", "lattice_constants_A": [3.801, 3.801, 3.801], "energy_J_m2": 0.969, "excess_volume_A3_per_A2": 0.21, "repeat's_area_A2": 17.7, "the_boundary's_plane_is": "a glide plane", "disturbed_atoms_per_nm2": 33.9, "net_bonds_missing_per_nm2": 22.6, "shortest_distances_A": {"bicrystal": {"Rh–Rh": 2.59}, "bulk": {"Rh–Rh": 2.69}}}, "structure_at_5.65_guests_per_nm2": {"guest's_place_among_the_atoms_between_counted_from_0": 9, "repeat_in_the_plane_A": [[2.6874, 0.0, 0.0], [0.0, 6.5829, 0.0]], "lower_crystal": {"fills_the_heights_below_A": 3.193, "vectors_A": [[-2.6874, 0.0, 0.0], [0.0, -6.5829, 0.0], [1.3437, -2.1943, 0.7758]], "atoms_A": [["Rh", 0.67, 3.849, 6.684]]}, "atoms_between_A": [["Rh", 0.67, 6.039, 3.596], ["Rh", 2.014, 3.838, 4.348], ["Rh", 0.67, 1.649, 5.139], ["Rh", 2.014, 6.048, 5.907], ["Rh", 0.67, 3.85, 6.664], ["Rh", 2.014, 1.636, 7.484], ["Rh", 0.671, 6.042, 8.248], ["Rh", 2.014, 3.852, 8.958], ["Rh", 0.671, 1.669, 9.833], ["Sn", 2.014, 6.116, 10.839], ["Rh", 0.67, 3.84, 11.297], ["Rh", 2.014, 1.777, 12.298], ["Rh", 2.014, 4.631, 13.395], ["Rh", 0.671, 0.253, 14.066], ["Rh", 2.014, 2.419, 14.853], ["Rh", 0.671, 4.612, 15.648], ["Rh", 2.014, 0.234, 16.409], ["Rh", 0.671, 2.425, 17.183], ["Rh", 2.014, 4.618, 17.977], ["Rh", 0.671, 0.224, 18.73], ["Rh", 2.014, 2.421, 19.505], ["Rh", 0.671, 4.615, 20.298], ["Rh", 2.014, 0.226, 21.066], ["Rh", 0.671, 2.419, 21.833]], "upper_crystal": {"fills_the_heights_above_A": 22.231, "vectors_A": [[2.6874, 0.0, 0.0], [0.0, 6.5829, 0.0], [-1.3437, 2.1943, 0.7758]], "atoms_A": [["Rh", 0.671, 0.229, 18.739]]}}, "run_times": ["r²SCAN relaxation between two leads, in our DFT code, 2 runs (42 atoms): 49 to 71 s each on 16 vCPUs (AMD EPYC).", "r²SCAN relaxation of a bicrystal and its third vector, in our DFT code, 2 runs (128 atoms): 56 to 168 s each on 32 vCPUs (AMD EPYC, Intel Xeon).", "r²SCAN relaxation between two leads, in our DFT code, 2 runs (84 to 168 atoms): 217 to 290 s each on 32 vCPUs (Intel Xeon).", "r²SCAN transmission in our DFT code, 2 runs (124 to 248 atoms): 1,095 to 4,717 s each on 32 vCPUs (AMD EPYC).", "PBEsol transmission in our DFT code, 2 runs (124 to 248 atoms): 2,637 to 2,868 s each on 32 vCPUs (AMD EPYC, Intel Xeon).", "LAK transmission in our DFT code, 2 runs (124 to 248 atoms): 4,693 to 26,195 s each on 32 vCPUs (Intel Xeon).", "r²SCAN transmission in our DFT code, 2 runs (62 atoms): 545 to 1,273 s each on 16 vCPUs (Intel Xeon, Intel Xeon 6975P-C).", "PBEsol transmission in our DFT code, 2 runs (62 atoms): 543 to 1,190 s each on 16 vCPUs (AMD EPYC, Intel Xeon 6975P-C).", "LAK transmission in our DFT code, 2 runs (62 atoms): 691 to 1,400 s each on 16 vCPUs (Intel Xeon, Intel Xeon 6975P-C).", "r²SCAN relaxation of a bicrystal and its third vector, in our DFT code, 4 runs (32 to 64 atoms): 22 to 84 s each on 16 vCPUs (AMD EPYC, Intel Xeon 6975P-C)."]}